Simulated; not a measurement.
{"formula": "SbTeI", "space_group": "C2/m", "property": "the gap and the moments in a hybrid functional", "method": {"name": "a hybrid functional, starting from the crystal as relaxed in r²SCAN+rVV10", "program": "dft", "settings": {"hybrid": "B3LYP"}, "run_in": "B3LYP", "as_run": ["The DFT code calculated the crystal as relaxed in r²SCAN+rVV10, with no atom moved, in B3LYP, which has 20% exact exchange at every range, with parameters fitted to molecules."], "in_general": "Bands and any moments are made self-consistent in the hybrid from the ground state's magnetic order, with atoms held and without spin–orbit coupling. The less a crystal screens, the more exact exchange it needs. In our tests against 125 nonmagnetic solids' measured gaps, HSE06 was mostly nearer where PBE0 gave under 5 eV, which averaged 0.5 too wide. PBE0 was nearer above. Beyond 6.5 eV both fell short. The DFT code gives the levels and the moments, and our own scripts find the band edges among them.", "caveats": ["Spin–orbit coupling, which is left out, may narrow this gap. In our tests on 207 iodides, pooled over methods from PBE and r²SCAN to hybrids and G₀W₀, it took 0.2 eV off the gap in the median, and up to 0.5.", "It is sometimes given in P-1, a subgroup of this structure's C2/m."]}, "notes": ["The DFT code calculated the crystal as relaxed in r²SCAN+rVV10, with no atom moved, in B3LYP, which has 20% exact exchange at every range, with parameters fitted to molecules."], "structure": {"cell": {"a": 13.865, "b": 4.25, "c": 9.355, "beta": 129.02}, "sites": [["Sb", "4i", 0.1322, 0, 0.2553], ["Te", "4i", 0.1761, 0, 0.5955], ["I", "4i", 0.4193, 0, 0.1359]], "relaxed_in": "r²SCAN+rVV10", "starting_structure": "a measured one from the Crystallography Open Database"}, "values": {"band_gap_by_B3LYP_in_eV": 1.65}, "notes_on_the_results": {"notes": ["Band gap (B3LYP): 1.65 eV, indirect, from a point near k = (0, 0.15, 0) to a point near k = (0.27, 0, 0.38). The least direct gap is 2.01 eV, at a point near k = (0.34, 0, 0.35). Spin–orbit coupling, which is left out, may narrow this gap. In our tests on 207 iodides, pooled over methods from PBE and r²SCAN to hybrids and G₀W₀, it took 0.2 eV off the gap in the median, and up to 0.5. r²SCAN+rVV10's own gap is 0.92 eV, and its least direct gap is 1.30 eV. Here k is in the reciprocal axes of the conventional cell."]}, "run_times": {"this_calculation": ["B3LYP single point (6 atoms, 81 k-points): 38 s on 16 vCPUs (AMD EPYC).", "B3LYP single point with band energies (6 atoms, 81 k-points, bands at 7 k-points): 3.4 min on 16 vCPUs (Intel Xeon).", "Together these used 65 vCPU-minutes."]}}